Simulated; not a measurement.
{"material": "amorphous Zr₃₈La₂₉Hf₁₉Nb₁₄ oxide", "nominal_atomic_percent": {"Hf": 6.5, "La": 9.91, "Nb": 4.79, "O": 65.81, "Zr": 12.99}, "how_its_cells_were_made": "The learned potential PET-MAD-S 1.6 cooled 6 melts of about 100 atoms (starting temperature 3900 to 4400 K) at 86 to 98 K/ps, with its pressure corrected to DFT's, to 45% of their starting temperature, and then to 300 K in a few ps. VASP, in r²SCAN+rVV10 without spin, then relaxed each glass's atoms and volume at 0 K. Springs kept the hot anions from pairing. So fast a quench leaves more disorder than a real glass has, and the composition may really crystallise or unmix.", "cell": "Number 4 of 6. One cell's values scatter about the glass's.", "atoms_in_the_cell": {"Hf": 6, "La": 9, "Nb": 5, "O": 64, "Zr": 13}, "structure": {"method": "A learned potential's quench, last relaxed in r²SCAN+rVV10 by our DFT code.", "cubic_cell_side_angstrom": 11.07, "positions_angstrom": {"Hf": [[2.98, 8.35, 1.48], [9.24, 2.17, 4.5], [2.85, 6.25, 9.82], [1.46, 8.44, 4.45], [4.89, 3.53, 3.44], [4.02, 8.79, 7.22]], "La": [[9.57, 6.44, 4.12], [5.68, 10.23, 0.49], [2.09, 1.65, 4.85], [0.47, 5.25, 7.05], [1.51, 3.28, 9.84], [1.27, 9.34, 9.16], [5.01, 7.38, 4.33], [6.17, 0.36, 4.84], [5.22, 3.55, 10.45]], "Nb": [[8.02, 4.35, 7.14], [7.1, 6.59, 1.82], [8.49, 4.57, 10.42], [7.3, 1.81, 1.8], [7.16, 9.34, 7.57]], "O": [[3.04, 3.6, 2.88], [10.85, 3.34, 8.15], [9.02, 5.32, 8.65], [4.51, 3.15, 8.08], [7.69, 3.12, 0.28], [4.49, 1.96, 4.6], [2.86, 7.07, 3.24], [8.86, 8.62, 6.93], [9.37, 6.58, 10.69], [1.24, 8.98, 2.55], [3.19, 4.57, 10.84], [10.17, 4.15, 0.22], [2.58, 5.09, 8.01], [0.84, 5.54, 9.84], [10.41, 1.34, 5.98], [7.19, 2.33, 3.79], [0.87, 6.54, 4.93], [9.13, 2.18, 2.21], [11.01, 10.37, 7.51], [7.92, 0.39, 0.54], [6.81, 8.05, 0.51], [1.58, 7.46, 0.14], [0.54, 0.62, 9.86], [1.98, 0.45, 2.59], [0.1, 1.81, 3.52], [5.58, 2.76, 1.67], [4.87, 5.71, 9.03], [3.19, 1.58, 10.33], [7.36, 7.52, 3.41], [10.37, 8.69, 4.45], [7.96, 10.93, 6.59], [5.75, 1.24, 9.73], [2.83, 7.8, 8.47], [5.9, 9.2, 6.09], [0.59, 5.3, 2.29], [5.6, 0.7, 7.19], [4.55, 6.91, 6.6], [5.44, 8.96, 8.76], [9.22, 0.08, 4.04], [6.26, 0.28, 2.42], [1.08, 2.52, 0.96], [3.2, 8.89, 5.35], [0.91, 10.46, 4.9], [4.17, 4.98, 4.82], [2.96, 10.0, 0.28], [9.23, 1.26, 8.96], [9.88, 3.99, 3.99], [7.57, 10.4, 9.12], [3.11, 10.42, 7.98], [9.18, 5.47, 6.16], [8.11, 2.62, 6.38], [7.47, 3.47, 8.89], [2.04, 1.77, 7.56], [6.42, 4.92, 6.58], [6.89, 5.56, 10.87], [4.69, 8.9, 2.31], [1.6, 3.93, 5.29], [5.75, 5.5, 2.55], [9.96, 9.11, 9.91], [0.09, 7.45, 7.93], [10.86, 10.87, 1.03], [8.74, 5.75, 1.95], [7.39, 7.51, 8.47], [4.17, 7.41, 11.03]], "Zr": [[2.17, 5.16, 3.84], [10.78, 3.35, 2.15], [3.93, 1.19, 8.39], [9.44, 7.49, 8.76], [7.24, 1.31, 8.32], [4.33, 4.94, 7.03], [1.83, 0.64, 0.63], [5.89, 7.22, 9.86], [9.9, 10.18, 5.86], [0.01, 1.38, 7.85], [0.04, 6.16, 0.45], [9.54, 10.98, 10.46], [0.01, 10.77, 3.03]]}}, "density": {"method": "The volume that VASP's r²SCAN+rVV10 gave after the learned potential's quench.", "known_error": "It was 4% from the measured density (root mean square) in 45 oxide glasses and dense films.", "g_per_cm3": 6.11}, "thermal_conductivity": {"method": "Calculated by the harmonic theory of Allen and Feldman, in r²SCAN+rVV10 without spin, by our plane-wave PAW DFT code. That relaxed the cell's atoms again at its volume, to 0.003 eV/Å, and found its force constants by perturbation theory, at 500 eV and Γ. They were interpolated to 4×4×4 wavevectors, with the long-ranged forces of the Born charges. A mode's diffusivity sums its couplings to the others by the heat flux, and we gave that sum's delta function a Gaussian's standard deviation of 1.1 meV, which is four spacings of the lower half of the modes. The modes have Bose–Einstein statistics, and the structure is frozen at every temperature. Anharmonicity, the long free paths of sound waves, any electrons' heat and a film's interfaces are left out.", "known_error": "It usually reads low, and it failed its check on films. For about 55 bulk oxide glasses at room temperature, it gave a median 0.8 of the measured value, and 0.65 to 1.1 for eight in ten. About a quarter of those were measured as diffusivities, which we multiplied by our own heat capacities. For 19 oxide and nitride films the median was 0.8 too, but that range was 0.5 to 1.6, and it predicted the changes between one laboratory's films no better than assuming none. In–Zn and In–Ga–Zn oxides read 0.45 to 0.75, and no oxide of Hf or Zr could be checked. Other temperatures are nearly unchecked, and the cold values can be much lower still, as Si₃N₄'s was at 100 K.", "at_300_k_w_per_m_k": 0.796, "along_x_y_and_z_at_300_k_w_per_m_k": [0.815, 0.791, 0.782], "by_temperature_w_per_m_k": {"100 K": 0.408, "150 K": 0.559, "200 K": 0.667, "250 K": 0.743, "300 K": 0.796, "400 K": 0.861, "500 K": 0.897, "600 K": 0.919}}, "dielectric_response": {"method": "Perturbation theory in r²SCAN+rVV10 by our DFT code, on a shifted 2×2×2 mesh, with the ions' part from the harmonic modes at Γ. One soft mode can dominate that part in a cell.", "known_error": "These weren't themselves checked against measurements. In 356 oxide cells both constants were a median 2% above those of a method in VASP, whose static constant erred by about 25% against measured oxides. That one was 1.6 to 1.8 times too high for five of nine films with much La or Zr, and only 0.4 to 0.6 of the four highest measured constants, those of Nb₂O₅, SrTa₂O₆, LaLuO₃ and a bismuth borate.", "electronic_dielectric_constant": 4.4, "static_dielectric_constant": 20.6, "mean_born_charges_e": {"Hf": 4.89, "La": 4.29, "Nb": 5.45, "O": -2.52, "Zr": 5.1}}, "run_times": ["r²SCAN+rVV10 relaxation, perturbation theory with a field and Allen–Feldman sums in our DFT code (97 atoms): 628 s on 16 vCPUs (AMD EPYC)."]}